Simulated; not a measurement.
{"material": "amorphous Ta₅₇Si₃₀Al₁₃ oxide", "family": "optical oxide films and glasses", "design": {"base": "Ta", "second": "Si", "second_percent": 30, "third": "Al", "third_percent": 13, "fourth": null, "fourth_percent": 0}, "nominal_atomic_percent": {"Al": 4.04, "O": 68.94, "Si": 9.32, "Ta": 17.7}, "method": "One cell of this glass, which learned potentials quenched from the melt and DFT then relaxed. One cell's values scatter about the glass's. Springs kept the hot anions from pairing. So fast a quench leaves more disorder than a real glass has, and the composition may really crystallise or unmix. VASP then calculated the cells in r²SCAN+rVV10 at one k-point, without spin. A cell counts as relaxed if no force is over 0.15 eV/Å. A learned potential proposes how the ions follow a strain or a field, and directions in which it slides are pinned. That can leave one cell's modulus a fifth too high. The moduli are Voigt's averages, an upper bound. Neighbours are counted within 1.32 times the cation's usual distance to its three nearest anions, and their means are over the cations. The mean bond length averages each kind of bond's median. The formation energy is from the elements' crystals and molecules, whose runs had their own cutoff and k-meshes, with no correction. The electrons' responses are plain r²SCAN's. The spectrum is of independent electrons on a finer mesh, with the empty bands raised by HSE06's shift. Tauc's line is fitted where α is 30,000 to 200,000 per cm, and no gap is given where it ends well below the cells' lowest transitions. The index is at 633 nm, from ε∞ in a finite field, with that spectrum's dispersion.", "check_against_measurements": {"summary": "Against measurements on dense films and bulk glasses of oxides and oxynitrides, this method's mean error, and its root-mean-square error in a change, were: density 1% low and 5% (45 cases); Young's modulus 18% low and 21% (29 cases); index 1% high and 3% (34 cases); dielectric constant κ 3% low and 37% (76 cases); Tauc gap 13% low and 23% (31 cases, and 1 with no value). Over amorphous materials of all sorts, they were 1% high and 2% for 50 bond lengths, and 1% high and 13% for 53 coordination numbers. No formation energy or thermal conductivity was compared.", "properties": {"density": {"bar": "met", "least_change_taken_as_resolved": "12%"}, "Young's modulus": {"bar": "missed, with an error in a change of 21% (23% among films), against a bar of 11% and 64% for predicting no change", "least_change_taken_as_resolved": "26%"}, "refractive index": {"bar": "missed, with an error in a change of 4.1% among films, against a bar of 3.5% and 19% for predicting no change", "least_change_taken_as_resolved": "7%"}, "dielectric constant κ": {"bar": "missed, with an error in a change of 37% (45% among films), against a bar of 15% and 90% for predicting no change", "least_change_taken_as_resolved": "57%"}, "Tauc gap": {"bar": "missed, with an error in a change of 23%, against a bar of 9% and 39% for predicting no change", "least_change_taken_as_resolved": "26%"}, "mean bond length": {"bar": "missed, with an error in a change of 2.7% among films, against a bar of 2% and 22% for predicting no change", "least_change_taken_as_resolved": "4%"}, "mean coordination number": {"bar": "missed, with an error in a change of 13% (15% among films), against a bar of 10% and 69% for predicting no change", "least_change_taken_as_resolved": "17%"}}}, "atoms_in_the_cell": {"Al": 4, "O": 71, "Si": 10, "Ta": 18}, "density_g_per_cm3": 5.515, "youngs_modulus_gpa": 89.735, "mean_coordination": 4.875, "mean_bond_length_angstrom": 1.855, "formation_energy_ev_per_atom": -3.004, "static_dielectric_constant": 9.861, "refractive_index": 1.846, "tauc_gap_ev": 4.936, "bulk_modulus_gpa": 61.824, "shear_modulus_gpa": 35.663, "electronic_dielectric_constant": 3.301, "hse06_gap_between_levels_at_gamma_ev": 4.653, "failures": [], "structure_from_the_learned_potential": {"cubic_cell_side_angstrom": 11.351, "positions_angstrom": {"Al": [[10.771, 4.772, 8.014], [1.269, 6.944, 10.725], [8.707, 10.211, 11.124], [6.058, 8.657, 7.452]], "O": [[4.416, 3.82, 3.239], [1.76, 11.074, 4.889], [2.248, 8.004, 0.332], [3.878, 11.21, 0.809], [3.567, 6.372, 1.986], [7.187, 9.656, 0.71], [10.845, 9.723, 3.506], [11.256, 6.22, 0.281], [10.854, 1.711, 2.738], [4.743, 8.54, 1.33], [2.37, 5.742, 10.05], [7.852, 7.422, 5.243], [5.824, 9.049, 5.796], [8.585, 6.649, 8.924], [6.095, 0.191, 2.178], [10.353, 6.259, 7.135], [5.6, 7.303, 3.843], [0.091, 7.372, 9.399], [0.206, 4.995, 4.849], [10.405, 4.806, 9.709], [6.398, 6.851, 7.416], [5.678, 3.452, 8.068], [5.117, 4.881, 10.559], [4.101, 5.405, 7.783], [5.422, 9.782, 10.576], [6.158, 5.37, 2.063], [10.48, 4.325, 2.145], [9.859, 3.385, 7.282], [1.275, 10.858, 2.157], [9.225, 3.52, 4.685], [3.769, 1.291, 5.153], [9.924, 8.549, 6.728], [7.643, 2.226, 6.438], [1.774, 0.985, 0.092], [0.161, 2.187, 5.273], [4.686, 8.954, 8.402], [7.098, 9.445, 3.564], [1.536, 3.454, 3.349], [7.137, 3.371, 0.185], [8.406, 10.914, 6.176], [1.949, 1.17, 7.161], [10.081, 10.89, 0.654], [7.653, 0.719, 0.085], [8.751, 10.686, 9.413], [8.682, 0.044, 2.964], [6.214, 0.455, 7.332], [5.414, 1.215, 10.132], [2.855, 3.606, 5.683], [9.302, 8.507, 10.978], [0.893, 3.964, 7.429], [11.236, 9.802, 8.209], [10.275, 0.686, 7.319], [5.481, 5.024, 5.234], [2.118, 8.699, 8.134], [2.945, 10.985, 9.192], [2.568, 8.609, 2.926], [7.805, 8.868, 7.757], [0.442, 1.771, 9.136], [3.052, 6.015, 4.602], [2.988, 1.427, 2.538], [0.996, 8.496, 5.528], [7.98, 2.202, 9.356], [3.178, 2.816, 9.396], [3.499, 10.476, 6.716], [7.852, 4.846, 6.69], [1.117, 3.581, 0.074], [6.397, 7.148, 11.148], [1.578, 6.448, 7.122], [6.64, 0.577, 4.588], [9.674, 2.601, 0.039], [8.587, 5.678, 0.238]], "Si": [[3.329, 9.745, 8.16], [7.134, 11.039, 3.311], [8.176, 2.221, 11.027], [7.264, 0.646, 6.049], [2.791, 0.356, 6.001], [6.612, 8.321, 4.619], [3.243, 7.922, 1.582], [8.662, 3.494, 6.18], [2.464, 0.39, 1.449], [5.962, 8.607, 0.251]], "Ta": [[5.855, 5.121, 6.96], [8.577, 7.163, 7.019], [10.847, 4.174, 0.225], [0.452, 8.034, 7.471], [1.28, 9.501, 4.01], [9.463, 10.311, 7.748], [10.972, 3.443, 3.707], [2.096, 1.269, 9.64], [5.723, 11.303, 0.325], [0.169, 2.047, 7.093], [10.483, 11.284, 2.38], [3.141, 2.696, 3.943], [9.681, 6.819, 10.431], [3.668, 4.651, 9.442], [6.711, 5.267, 0.367], [4.587, 5.766, 3.466], [1.787, 5.156, 5.793], [6.326, 1.813, 8.636]]}}, "structure_relaxed_by_dft": {"cubic_cell_side_angstrom": 11.292, "positions_angstrom": {"Al": [[10.735, 4.758, 7.985], [1.239, 6.97, 10.649], [8.646, 10.222, 11.05], [6.02, 8.625, 7.418]], "O": [[4.427, 3.772, 3.221], [1.732, 11.025, 4.874], [2.225, 8.022, 0.315], [3.851, 11.114, 0.804], [3.521, 6.318, 1.93], [7.143, 9.632, 0.72], [10.769, 9.666, 3.49], [11.187, 6.235, 0.288], [10.855, 1.707, 2.726], [4.728, 8.489, 1.303], [2.317, 5.75, 9.985], [7.793, 7.41, 5.195], [5.78, 9.042, 5.769], [8.501, 6.567, 8.865], [6.068, 0.276, 2.132], [10.303, 6.226, 7.094], [5.526, 7.298, 3.807], [0.033, 7.351, 9.347], [0.156, 4.987, 4.862], [10.369, 4.792, 9.674], [6.354, 6.829, 7.369], [5.656, 3.439, 8.016], [5.075, 4.861, 10.494], [4.048, 5.375, 7.732], [5.415, 9.73, 10.484], [6.134, 5.353, 2.063], [10.46, 4.341, 2.163], [9.819, 3.377, 7.253], [1.28, 10.773, 2.15], [9.169, 3.43, 4.664], [3.778, 1.238, 5.188], [9.862, 8.493, 6.674], [7.596, 2.182, 6.463], [1.759, 1.008, 0.109], [0.237, 2.184, 5.259], [4.651, 8.838, 8.388], [7.023, 9.434, 3.515], [1.577, 3.486, 3.399], [7.105, 3.333, 0.183], [8.356, 10.819, 6.083], [1.943, 1.127, 7.188], [10.074, 10.822, 0.616], [7.672, 0.694, 0.063], [8.691, 10.665, 9.327], [8.639, 0.082, 2.922], [6.171, 0.392, 7.298], [5.428, 1.242, 10.072], [2.908, 3.566, 5.724], [9.189, 8.497, 10.87], [0.915, 3.943, 7.427], [11.21, 9.792, 8.093], [10.181, 0.701, 7.23], [5.451, 5.016, 5.176], [2.088, 8.569, 8.211], [2.94, 10.878, 9.207], [2.583, 8.557, 2.919], [7.764, 8.818, 7.727], [0.395, 1.762, 9.113], [3.014, 5.976, 4.549], [2.967, 1.411, 2.554], [0.999, 8.46, 5.526], [7.99, 2.216, 9.29], [3.158, 2.779, 9.353], [3.421, 10.334, 6.717], [7.798, 4.818, 6.636], [1.172, 3.606, 0.112], [6.399, 7.11, 11.056], [1.58, 6.397, 7.064], [6.59, 0.621, 4.545], [9.664, 2.6, 0.064], [8.558, 5.618, 0.259]], "Si": [[3.288, 9.63, 8.182], [7.088, 11.028, 3.263], [8.172, 2.211, 10.958], [7.203, 0.609, 6.011], [2.769, 0.309, 6.01], [6.549, 8.31, 4.576], [3.227, 7.884, 1.558], [8.609, 3.457, 6.162], [2.456, 0.386, 1.445], [5.95, 8.56, 0.233]], "Ta": [[5.799, 5.102, 6.913], [8.513, 7.103, 6.967], [10.827, 4.183, 0.247], [0.441, 7.977, 7.413], [1.274, 9.45, 3.977], [9.408, 10.255, 7.672], [10.931, 3.42, 3.714], [2.068, 1.237, 9.582], [5.691, 11.255, 0.292], [0.17, 2.039, 7.088], [10.442, 11.223, 2.349], [3.162, 2.661, 3.974], [9.593, 6.796, 10.377], [3.602, 4.632, 9.4], [6.674, 5.226, 0.359], [4.561, 5.726, 3.414], [1.789, 5.097, 5.75], [6.342, 1.807, 8.556]]}}, "run_times": ["melt and quench on the learned potential PET-MAD-S 1.6 (with VASP's single points, to correct its pressure), 6 runs (100 to 103 atoms): 5,727 to 9,201 s each on 4 vCPUs (AMD EPYC).", "r²SCAN+rVV10 relaxation in VASP, 6 runs (100 to 103 atoms): 589 to 1,818 s each on 16 vCPUs (AMD EPYC, Intel Xeon).", "r²SCAN response to a field in VASP, 4 runs (100 to 103 atoms): 1,366 to 3,532 s each on 16 vCPUs (AMD EPYC, Intel Xeon).", "r²SCAN response to a field in VASP (again, by damped steps, as the Born charges had missed their sum rule), 3 runs (100 to 103 atoms): 2,712 to 4,162 s each on 16 vCPUs (AMD EPYC, Intel Xeon).", "r²SCAN+rVV10 force constants in VASP, 4 runs (100 to 103 atoms): 509 to 880 s each on 16 vCPUs (AMD EPYC, Intel Xeon).", "r²SCAN+rVV10 elastic constants in VASP, 6 runs (100 to 103 atoms): 1,128 to 1,277 s each on 16 vCPUs (AMD EPYC, Intel Xeon).", "HSE06 levels in VASP, 4 runs (100 to 103 atoms): 220 to 244 s each on 16 vCPUs (AMD EPYC, Intel Xeon).", "r²SCAN optical spectrum in VASP, 4 runs (100 to 103 atoms): 525 to 806 s each on 16 vCPUs (AMD EPYC)."]}